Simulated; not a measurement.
{"title": "GeHCl leaving (*Si)GeHCl₂, on Si(111), with one H on each top Si atom", "sort": "elimination of a divalent product", "process": "chemical etching, by neutral molecules or atoms in a vacuum, with no ions, light or solvent", "equation": "(*Si)GeHCl₂ → *SiCl + GeHCl(g)", "notation": "A star marks an atom that is bound to the rest of the solid, a dot a dangling bond, and (g) one molecule or atom in the gas.", "surface": "Si(111), with one H on each top Si atom. In place of one H, a further Ge atom with H, Cl and Cl was bound to the surface.", "series": [{"series": "A surface atom hands back one end group and leaves with two (the surface: Si(111), with one H on each top Si atom; the site: 1; the atom's end groups: HCl₂; the atom's bonds to the solid: 1; the added atom: Ge)", "what_changes": "the group that moves", "here": "Cl"}, {"series": "A surface atom hands back one end group and leaves with two (the surface: Si(111), with one H on each top Si atom; the site: 1; the atom's bonds to the solid: 1; the added atom: Ge; the group that moves: Cl)", "what_changes": "the atom's end groups", "here": "HCl₂"}, {"series": "A surface atom hands back one end group and leaves with two (the surface: Si(111), with one H on each top Si atom; the site: 1; the atom's end groups: HX₂; the atom's bonds to the solid: 1; the added atom: Ge; the group that moves: X)", "what_changes": "the halogen X", "here": "Cl"}], "method": {"slab": "The slab was cut from the bulk crystal, with 3 bilayers and an H-capped back. The lowest bilayer and its H are held. For this record DFT relaxed all but the 27 held atoms of the slab's 75 (GeSi₅₄H₁₈Cl₂), in a periodic cell of 11.53 by 11.53 Å at 120° (1.15 nm²) that is 25 Å high.", "dft": "Plane-wave PAW DFT, with a cutoff of 510 eV (around which the plane waves fade out), a 2×2 mesh of k-points shifted from Γ by 0.5 and 0.5 of a step, Gaussian smearing of 0.01 eV and a dipole correction. Each gas is one molecule in a box, at the same cutoff. Structures were converged on r²SCAN+rVV10's own forces, to 0.03 eV/Å unless a doubt says otherwise, by our optimiser, in which a learned potential only chooses the next point. Each energy is then a single point with a search for lower electronic states, magnetic ones included. The values in HSE06-D3(BJ), rev-vdW-DF2, RPBE and ωB97M-V are such single points on r²SCAN+rVV10's structures, and not those methods' own minima or saddles. RPBE has no dispersion term, so can put a state that dispersion binds, as it does a large adsorbed molecule, far too high.", "search": "Paths were searched with the potential PET-MAD (PET-MAD-S 1.6, learned from r²SCAN without spin), with D3(BJ) added. From 2 choices of reacting atoms it relaxed 112 poses with the bonds half made, tried to climb from 16 of them to saddles, and drove the bonds from 10 other starts, and found 16 paths, repeats included. 5 of the lowest paths were then tried in DFT. The record gives the lowest, preferring those without side reactions. Each saddle has a negative curvature in DFT, and was followed down on both sides. A lower path, or another reaction altogether, may exist. Beside those counts, a second search from 40 new starts, with another learned potential, offered DFT one further path. The lowest product was also sought by a second search, from new starts.", "zero_point_terms": "They are harmonic, from the vibrations of 8 atoms at and around the reacting bonds, with all the others held.", "warnings": "The optimiser's points go through the program's interface for dynamics, which can warn of a trajectory's energy whenever the search jumps to an unrelated structure. A real change of electronic state at a given structure shows against its single point, and is then listed as a doubt."}, "known_errors": ["Against seven measured activation energies of eliminations from silanes, halodisilanes and germanes in the gas, r²SCAN+rVV10 with zero-point terms was off by 0.18 eV on average (8%), and missed our mark on the changes between like reactions (0.28 eV off, or about 100% of their mean size). On those molecules ωB97M-V (7%) and CCSD(T) (5%) met our marks. Taking SiF₂, SiCl₂, GeCl₂ or GeBr₂ out of a whole dimer on a perfect (100) terrace needed about twice the energy that their measured desorption temperatures imply (2.1 eV or 93% more, for an assumed prefactor of 10¹⁴ per second), which missed our mark, so a real face probably loses them by another route.", "In a random 44 steps with a whole barrier, a harder search from another seed moved that by a mean 0.04 eV (3%), and lowered no highest saddle by over 0.05 eV, but in two it found only a barrier 0.3 or 0.5 eV (5 or 48%) higher. Of eight with a partial or stray path, it lowered one by 1.05 eV (75% of those barriers' mean). Of 11 with no barrier, it gave a saddle in one. ", "Energies are electronic ones, extrapolated to no smearing, with no zero-point, thermal or entropy terms and no spin–orbit coupling. They hold for this slab and coverage, and the slab's size wasn't varied for this case."], "reacting_bonds": {"mechanism_searched": "The reacting Ge atom hands Cl to the Si atom below it, and leaves.", "site_and_mechanism": "directly", "bonds_to_form": ["Si46–Cl75"], "bonds_to_break": ["Ge72–Cl75", "Ge72–Si46"]}, "outcome": "Two saddles were found on the path. The step's largest rise is from the surface before the step to the products apart.", "values": [{"quantity": "barrier", "definition": "The energy of saddle 1 less that of the surface before the step. It's the path's largest rise from a minimum to a later saddle.", "eV": {"r²SCAN+rVV10": 1.34, "HSE06-D3(BJ)": 1.4, "rev-vdW-DF2": 1.13, "RPBE": 1.26, "ωB97M-V": 1.4}, "agreement": "The slab's 4 methods with dispersion span 0.27 eV, or 20% of r²SCAN+rVV10's value.", "zero_point_term_to_add_eV": {"r²SCAN+rVV10": -0.04}}, {"quantity": "reverse barrier", "definition": "The energy of saddle 1 less that of intermediate 2. It's the largest such rise on the way back from the path's end.", "eV": {"r²SCAN+rVV10": 0.53, "HSE06-D3(BJ)": 0.59, "rev-vdW-DF2": 0.55, "RPBE": 0.54, "ωB97M-V": 0.66}, "agreement": "The slab's 4 methods with dispersion span 0.13 eV, or 25% of r²SCAN+rVV10's value.", "zero_point_term_to_add_eV": {"r²SCAN+rVV10": -0.01}}, {"quantity": "largest rise", "definition": "Each method's own largest rise from one state to a later one, between the reactants and the products, among the states that it calculated. In r²SCAN+rVV10 it's from the surface before the step to the products apart.", "eV": {"r²SCAN+rVV10": 1.46, "HSE06-D3(BJ)": 1.58, "rev-vdW-DF2": 1.17, "RPBE": 1.26, "ωB97M-V": 1.4}, "agreement": "The slab's 4 methods with dispersion span 0.41 eV, or 28% of r²SCAN+rVV10's value.", "zero_point_term_to_add_eV": {"r²SCAN+rVV10": -0.08}}, {"quantity": "reaction energy", "definition": "The energy of the products apart less that of the surface before the step. It's negative where the step releases energy. The surface after is the lowest of 2 relaxed forms.", "eV": {"r²SCAN+rVV10": 1.46, "HSE06-D3(BJ)": 1.58, "rev-vdW-DF2": 1.17, "RPBE": 0.68, "ωB97M-V": 1.27}, "agreement": "The slab's 4 methods with dispersion agree on the sign, and span 0.41 eV, or 28% of r²SCAN+rVV10's value. RPBE, without dispersion, has the same sign as r²SCAN+rVV10.", "zero_point_term_to_add_eV": {"r²SCAN+rVV10": -0.08}}, {"quantity": "reaction energy before anything leaves", "definition": "The energy of the path's end less that of the surface before the step. In r²SCAN+rVV10 the path's end lies 0.13 eV above the lowest adsorbed product found.", "eV": {"HSE06-D3(BJ)": 0.91, "rev-vdW-DF2": 0.73, "RPBE": 0.81, "ωB97M-V": 0.84}, "zero_point_term_to_add_eV": {"r²SCAN+rVV10": -0.04}}, {"quantity": "desorption energy of what leaves", "definition": "The energy of the products apart less that of the path's end. It includes the surface's relaxation afterwards, and no barrier to it was searched for. In r²SCAN+rVV10 the path's end lies 0.13 eV above the lowest adsorbed product found.", "eV": {"HSE06-D3(BJ)": 0.67, "rev-vdW-DF2": 0.44, "RPBE": -0.13, "ωB97M-V": 0.43}, "zero_point_term_to_add_eV": {"r²SCAN+rVV10": -0.05}}, {"quantity": "reaction energy to the lowest adsorbed product found", "definition": "The energy of a lower form of the path's end less that of the surface before the step. It's the same as intermediate 2. The atoms that are to leave lie up to 3.2 Å from their places at the path's end, and the others up to 0.5 Å. No bond's length differs by over 15%.", "eV": {"r²SCAN+rVV10": 0.81, "HSE06-D3(BJ)": 0.81, "rev-vdW-DF2": 0.58, "RPBE": 0.72, "ωB97M-V": 0.74}, "agreement": "The slab's 4 methods with dispersion agree on the sign, and span 0.23 eV, or 28% of r²SCAN+rVV10's value. RPBE, without dispersion, has the same sign as r²SCAN+rVV10.", "zero_point_term_to_add_eV": {"r²SCAN+rVV10": -0.03}}, {"quantity": "desorption energy from the lowest adsorbed product found", "definition": "The energy of the products apart less that of this adsorbed product. It includes the surface's relaxation afterwards, and no barrier to it was searched for. It ends at the path's own surface after the step.", "eV": {"r²SCAN+rVV10": 0.65, "HSE06-D3(BJ)": 0.77, "rev-vdW-DF2": 0.58, "RPBE": -0.04, "ωB97M-V": 0.53}, "agreement": "The slab's 4 methods with dispersion agree on the sign, and span 0.24 eV, or 37% of r²SCAN+rVV10's value. RPBE, without dispersion, has the opposite sign to r²SCAN+rVV10.", "zero_point_term_to_add_eV": {"r²SCAN+rVV10": -0.05}}], "rate_constants": {"about": "log₁₀ of rates in s⁻¹ over one saddle at one site, by harmonic transition-state theory. Each takes its method's energies, and r²SCAN+rVV10's quantum vibrations of the atoms that the zero-point terms cover, with those under 50 cm⁻¹ raised to that. The spread is that of the methods with dispersion. It isn't the whole error, since tunnelling, other paths, anharmonic motion and the other atoms' entropy are left out. None is given where a barrier is too low for the theory, or from a molecule that the method binds by under 3kT. They haven't been checked against measurements, and aren't rates of growth or etching.", "tables": [{"of": "From the surface before the step over saddle 1. The products lie above this saddle, so the whole step can be far slower.", "rates": [{"celsius": 25, "log10_per_second": {"r²SCAN+rVV10": -9.5, "HSE06-D3(BJ)": -10.3, "rev-vdW-DF2": -5.9, "RPBE": -8.1, "ωB97M-V": -10.3}, "spread_in_decades": 4.4}, {"celsius": 250, "log10_per_second": {"r²SCAN+rVV10": 0.2, "HSE06-D3(BJ)": -0.4, "rev-vdW-DF2": 2.2, "RPBE": 0.9, "ωB97M-V": -0.3}, "spread_in_decades": 2.6}, {"celsius": 600, "log10_per_second": {"r²SCAN+rVV10": 5.3, "HSE06-D3(BJ)": 5.0, "rev-vdW-DF2": 6.5, "RPBE": 5.8, "ωB97M-V": 5.0}, "spread_in_decades": 1.5}]}, {"of": "Backwards from intermediate 2 over saddle 1.", "rates": [{"celsius": 25, "log10_per_second": {"r²SCAN+rVV10": 3.4, "HSE06-D3(BJ)": 2.4, "rev-vdW-DF2": 3.0, "RPBE": null, "ωB97M-V": 1.3}, "spread_in_decades": 2.1}, {"celsius": 250, "log10_per_second": {"r²SCAN+rVV10": 7.3, "HSE06-D3(BJ)": 6.7, "rev-vdW-DF2": 7.1, "RPBE": null, "ωB97M-V": 6.0}, "spread_in_decades": 1.3}, {"celsius": 600, "log10_per_second": {"r²SCAN+rVV10": 9.3, "HSE06-D3(BJ)": 9.0, "rev-vdW-DF2": 9.2, "RPBE": null, "ωB97M-V": 8.6}, "spread_in_decades": 0.7}]}]}, "notes": ["Where two minima follow each other on the path, the saddle between them wasn't located. They can differ in conformation or in bonding.", "A separate search over sites and conformers found no product of this equation alone that lies more than 0.05 eV below this path's."], "states": {"about": "All of these are r²SCAN+rVV10's, unless a key names another method. An atom's number is its place in the cell, and a bonded neighbour is any atom within about 1.3 times the sum of the covalent radii, which at a saddle can be a mere contact. Energies count from the surface before the step, with any arriving gas far away. An imaginary wavenumber is from DFT's curvature along a direction that the optimiser's model gave, so its size is a lower limit. Stiff vibrations are the harmonic ones above 1300 cm⁻¹, of the atoms around the reacting bonds alone. Bader's charges are left out where their basins were doubtful, and on a slab with covalent bonds between like atoms, where their signs can mislead. Löwdin's are on another scale, and are too positive by the electrons that their orbitals miss, as their mean shows. A slab's gap and edges are those of the whole thin slab at its k-points, surface states and underside included, so they aren't the material's own. Those points omit Γ, so they can overstate even the slab's gap, and serve only to compare states. Where a molecule has no bound empty level, its LUMO is a state of its box. The dipole is the whole cell's, and is positive where its positive end is on top.", "in_order": [{"state": "the surface before the step", "is": "a minimum", "energy_eV": 0.0, "lengths_Å": {"Si46–Cl75": 3.75, "Ge72–Cl75": 2.16, "Ge72–Si46": 2.39}, "stiff_vibrations_per_cm": [2114], "bonded_neighbours_Å": {"Si46": "Si37 2.35, Si45 2.35, Si43 2.35, Ge72 2.39", "Ge72": "H73 1.53, Cl75 2.16, Cl74 2.16, Si46 2.39", "Cl75": "Ge72 2.16"}, "loewdin_charges_e": {"Si46": 0.04, "Ge72": 0.65, "Cl75": -0.26, "mean of all atoms": 0.04}, "gap_eV": {"r²SCAN+rVV10": 1.42, "HSE06-D3(BJ)": 1.85}, "band_edges_from_the_vacuum_eV": {"r²SCAN+rVV10": {"highest_filled": -5.53, "lowest_empty": -4.11}, "HSE06-D3(BJ)": {"highest_filled": -5.78, "lowest_empty": -3.94}}, "dipole_e_Å": -0.31}, {"state": "the path's start", "is": "a minimum", "energy_eV": 0.03, "lengths_Å": {"Si46–Cl75": 3.78, "Ge72–Cl75": 2.16, "Ge72–Si46": 2.4}}, {"state": "saddle 1", "is": "a saddle", "energy_eV": 1.34, "lengths_Å": {"Si46–Cl75": 2.43, "Ge72–Cl75": 2.4, "Ge72–Si46": 2.65}, "angles_deg": {"Ge72–Cl75–Si46": 66, "Ge72–Si46–Cl75": 56}, "imaginary_wavenumber_per_cm": 125, "stiff_vibrations_per_cm": [1971], "bonded_neighbours_Å": {"Si46": "Si45 2.35, Si37 2.36, Si43 2.38, Cl75 2.43", "Ge72": "H73 1.56, Cl74 2.19, Cl75 2.40", "Cl75": "Ge72 2.40, Si46 2.43"}, "loewdin_charges_e": {"Si46": 0.29, "Ge72": 0.43, "Cl75": -0.2, "mean of all atoms": 0.04}, "gap_eV": {"r²SCAN+rVV10": 1.39, "HSE06-D3(BJ)": 1.81}, "dipole_e_Å": -0.29}, {"state": "intermediate 1", "is": "a minimum", "energy_eV": 0.99, "lengths_Å": {"Si46–Cl75": 2.14, "Ge72–Cl75": 2.67, "Ge72–Si46": 4.1}}, {"state": "saddle 2", "is": "a saddle", "energy_eV": 1.16, "lengths_Å": {"Si46–Cl75": 2.1, "Ge72–Cl75": 3.36, "Ge72–Si46": 4.87}, "angles_deg": {"Ge72–Cl75–Si46": 124, "Ge72–Si46–Cl75": 35}, "imaginary_wavenumber_per_cm": 41, "stiff_vibrations_per_cm": [1872], "bonded_neighbours_Å": {"Si46": "Cl75 2.10, Si37 2.34, Si45 2.34, Si43 2.35", "Ge72": "H73 1.59, Cl74 2.21", "Cl75": "Si46 2.10"}, "loewdin_charges_e": {"Si46": 0.37, "Ge72": 0.41, "Cl75": -0.23, "mean of all atoms": 0.04}, "gap_eV": {"r²SCAN+rVV10": 1.41, "HSE06-D3(BJ)": 1.84}, "dipole_e_Å": -0.2}, {"state": "intermediate 2", "is": "a minimum", "energy_eV": 0.81, "lengths_Å": {"Si46–Cl75": 2.09, "Ge72–Cl75": 3.83, "Ge72–Si46": 4.77}, "stiff_vibrations_per_cm": [1815], "bonded_neighbours_Å": {"Si46": "Cl75 2.09, Si37 2.34, Si45 2.34, Si43 2.34", "Ge72": "H73 1.60, H66 1.84, Cl74 2.22", "Cl75": "Si46 2.09"}, "loewdin_charges_e": {"Si46": 0.38, "Ge72": 0.36, "Cl75": -0.24, "mean of all atoms": 0.04}, "gap_eV": {"r²SCAN+rVV10": 1.42, "HSE06-D3(BJ)": 1.85}, "dipole_e_Å": -0.35, "other_bonds_since_the_reactants": "H66–Ge72 formed"}, {"state": "the path's end", "is": "a minimum", "lengths_Å": {"Si46–Cl75": 2.08, "Ge72–Cl75": 4.87, "Ge72–Si46": 5.54}, "stiff_vibrations_per_cm": [1880], "bonded_neighbours_Å": {"Si46": "Cl75 2.08, Si45 2.34, Si37 2.34, Si43 2.35", "Ge72": "H73 1.59, H66 1.92, Cl74 2.22, Si49 2.90", "Cl75": "Si46 2.08"}, "loewdin_charges_e": {"Si46": 0.38, "Ge72": 0.29, "Cl75": -0.24, "mean of all atoms": 0.04}, "gap_eV": {"r²SCAN+rVV10": 1.41, "HSE06-D3(BJ)": 1.84}, "dipole_e_Å": -0.41, "other_bonds_since_the_reactants": "Si49–Ge72 and H66–Ge72 formed"}, {"state": "the surface after the step", "is": "a minimum", "lengths_Å": {"Si46–Cl75": 2.09}, "bonded_neighbours_Å": {"Si46": "Cl75 2.09, Si37 2.35, Si45 2.35, Si43 2.35", "Cl75": "Si46 2.09"}, "loewdin_charges_e": {"Si46": 0.38, "Cl75": -0.25, "mean of all atoms": 0.04}, "gap_eV": {"r²SCAN+rVV10": 1.42, "HSE06-D3(BJ)": 1.84}, "band_edges_from_the_vacuum_eV": {"r²SCAN+rVV10": {"highest_filled": -5.25, "lowest_empty": -3.83}, "HSE06-D3(BJ)": {"highest_filled": -5.49, "lowest_empty": -3.65}}, "dipole_e_Å": -0.13}, {"state": "the leaving gas", "is": "a molecule of GeHCl", "stiff_vibrations_per_cm": [1873], "bonded_neighbours_Å": {"Ge72": "H73 1.59, Cl74 2.18"}, "loewdin_charges_e": {"Ge72": 0.45, "mean of all atoms": 0.04}, "homo_lumo_gap_eV": {"r²SCAN+rVV10": 2.64, "HSE06-D3(BJ)": 3.42}}]}, "structures": {"about": "Positions in Å of the reacting groups and the atoms that hold them, with the vacuum along +z. The minima and saddles are r²SCAN+rVV10's. The slab is periodic in its plane, so two bonded atoms may be printed a cell apart.", "the path's start": "Si37 5.79 5.55 13.80; Si43 1.90 5.55 13.80; Si45 3.85 2.21 13.75; Si46 3.85 4.44 14.51; Si49 7.71 4.43 14.53; H66 7.77 4.41 16.02; Ge72 3.86 4.20 16.90; H73 3.90 2.77 17.43; Cl74 5.55 5.20 17.81; Cl75 2.12 5.11 17.81", "saddle 1": "Si37 5.77 5.55 13.80; Si43 1.94 5.52 13.77; Si45 3.85 2.18 13.79; Si46 3.87 4.39 14.59; Si49 7.71 4.43 14.52; H66 7.80 4.44 16.01; Ge72 5.12 3.82 16.85; H73 4.95 2.71 17.93; Cl74 5.88 5.47 18.08; Cl75 2.80 4.44 16.77", "saddle 2": "Si37 5.77 5.56 13.74; Si43 1.91 5.55 13.77; Si45 3.84 2.20 13.76; Si46 3.85 4.44 14.47; Si49 7.67 4.43 14.52; H66 7.61 4.39 16.02; Ge72 6.68 4.96 18.39; H73 5.61 6.13 18.58; Cl74 8.36 6.38 18.19; Cl75 3.90 4.45 16.57", "the path's end": "Si37 5.76 5.57 13.72; Si43 1.91 5.55 13.76; Si45 3.84 2.21 13.76; Si46 3.85 4.44 14.49; Si49 7.68 4.44 14.47; H66 7.35 4.57 15.98; Ge72 8.68 3.75 17.10; H73 7.30 3.68 17.89; Cl74 9.30 5.72 17.91; Cl75 3.89 4.45 16.57"}, "run_times": ["relaxations with the learned potential PET-MAD and D3(BJ) (75 atoms): 26 s on 8 vCPUs (AMD EPYC).", "r²SCAN+rVV10 relaxation, with the learned potential PET-MAD choosing the steps, 10 runs (72 to 75 atoms): 20 to 51 s each on 16 vCPUs (AMD EPYC, AMD EPYC 9755, Intel Xeon, Intel Xeon 6975P-C).", "r²SCAN+rVV10 single point, with a search for lower electronic states, 16 runs (72 to 75 atoms): 39 to 159 s each on 16 vCPUs (AMD EPYC, AMD EPYC 9755, Intel Xeon, Intel Xeon 6975P-C).", "search for the step's paths with the learned potential PET-MAD and D3(BJ) (75 atoms): 759 s on 16 vCPUs (AMD EPYC).", "starts for a second search with the learned potential PET-MAD and D3(BJ) (75 atoms): 182 s on 8 vCPUs (Intel Xeon).", "searches for saddles and their ends with a learned potential, and not DFT (75 atoms): 35 s on one shared H100.", "single points on a second search's paths with the learned potential PET-MAD and D3(BJ) (75 atoms): 26 s on 4 vCPUs (Intel Xeon).", "r²SCAN+rVV10 search for saddles and their ends in the DFT code, with the learned potential PET-MAD choosing the steps, 2 runs (75 atoms): 178 to 1,099 s each on 16 vCPUs (AMD EPYC).", "search for the lowest product with the learned potential PET-MAD and D3(BJ) (75 atoms): 77 s on 16 vCPUs (Intel Xeon).", "first guesses at the step's saddles with the learned potential PET-MAD and D3(BJ) (75 atoms): 282 s on 16 vCPUs (AMD EPYC).", "relaxations with a learned potential, and not DFT (72 atoms): 10 s on one shared H100.", "checks of the proposed structures with the learned potential PET-MAD and D3(BJ) (75 atoms): 21 s on 8 vCPUs (AMD EPYC).", "r²SCAN+rVV10 relaxation of a molecule in the DFT code, with the learned potential PET-MAD choosing the steps (3 atoms): 20 s on 8 vCPUs (AMD EPYC 9755).", "r²SCAN+rVV10 single point of a molecule in the DFT code, with a search for lower electronic states (3 atoms): 49 s on 8 vCPUs (AMD EPYC 9755).", "rev-vdW-DF2 single point of a molecule in the DFT code, with a search for lower electronic states (3 atoms): 19 s on 8 vCPUs (AMD EPYC 9755).", "RPBE single point of a molecule in the DFT code, with a search for lower electronic states (3 atoms): 10 s on 8 vCPUs (AMD EPYC 9755).", "HSE06-D3(BJ) single point of a molecule in the DFT code, with a search for lower electronic states (3 atoms): 16 s on 8 vCPUs (AMD EPYC 9755).", "ωB97M-V single point of a molecule in the DFT code, with a search for lower electronic states (3 atoms): 87 s on 8 vCPUs (AMD EPYC 9755).", "rev-vdW-DF2 single point, with a search for lower electronic states, 3 runs (75 atoms): 54 to 69 s each on 16 vCPUs (AMD EPYC, Intel Xeon, Intel Xeon 6975P-C).", "RPBE single point, with a search for lower electronic states, 3 runs (75 atoms): 34 to 38 s each on 16 vCPUs (AMD EPYC, Intel Xeon, Intel Xeon 6975P-C).", "HSE06-D3(BJ) single point, with a search for lower electronic states, 2 runs (75 atoms): 323 to 428 s each on 16 vCPUs (Intel Xeon).", "ωB97M-V single point, with a search for lower electronic states, 2 runs (75 atoms): 779 to 870 s each on 16 vCPUs (AMD EPYC, Intel Xeon).", "rev-vdW-DF2 single points on 4 structures in the DFT code, with a search for lower electronic states (75 atoms): 383 s on 16 vCPUs (AMD EPYC 9755).", "RPBE single points on 4 structures in the DFT code, with a search for lower electronic states (75 atoms): 208 s on 16 vCPUs (AMD EPYC 9755).", "HSE06-D3(BJ) single points on 4 structures in the DFT code, with a search for lower electronic states (75 atoms): 722 s on 16 vCPUs (AMD EPYC).", "ωB97M-V single points on 4 structures in the DFT code, with a search for lower electronic states (75 atoms): 3,021 s on 16 vCPUs (AMD EPYC).", "r²SCAN+rVV10 force constants by finite differences in the DFT code, 7 runs (72 to 75 atoms): 259 to 835 s each on 16 vCPUs (AMD EPYC, AMD EPYC 9755, Intel Xeon, Intel Xeon 6975P-C).", "r²SCAN+rVV10 force constants by finite differences in the DFT code (3 atoms): 61 s on 8 vCPUs (AMD EPYC 9755).", "HSE06-D3(BJ) single point, with a search for lower electronic states (75 atoms): 15 s on one H100.", "ωB97M-V single point, with a search for lower electronic states (75 atoms): 30 s on one H100."]}